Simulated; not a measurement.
{"formula": "RaCd2Sb2", "space_group": "P-3m1", "property": "relaxed structure and formation energy", "method": {"name": "r²SCAN+rVV10", "program": "dft", "known_error": "On compounds with a large volume per atom in our tests, it missed measured formation enthalpies by 0.06 eV per atom and volumes by 1.7% on average."}, "notes": ["A learned potential took the relaxation's first steps, and DFT finished it. No distortion of lower symmetry was looked for, except any that an order of spins or orbitals brings, so the crystal may be unstable against one.", "The hull is built from a list of measured and predicted phases of these elements, in the same method. Most of those were relaxed by a learned potential and then loosely by DFT, which in a few left the potential's cell as it was.", "The formation energy is relative to bcc Ra, hcp Cd and rhombohedral Sb.", "Nearly all the compounds of Ra from which the hull is built are copies of like elements' compounds, so a missing competing phase is likelier than usual.", "Radium has no stable isotope, so this crystal is radioactive.", "With spin–orbit coupling a gap in r²SCAN+rVV10 is usually too narrow, so it needn't be nearer the real one than the gap without."], "caution": "Some of these results are doubtful; see the notes after them.", "values": {"formation_energy_eV_per_atom": -0.627, "energy_above_hull_meV_per_atom": 9, "cohesive_energy_eV_per_atom": 2.61, "band_gap_eV": 0.22, "gap_is_direct": false, "least_direct_gap_eV": 0.25, "density_g_per_cm3": 6.9, "volume_Å3_per_atom": 33.4, "magnetic_order": "none", "formation_energy_with_spin_orbit_eV_per_atom": -0.628, "band_gap_with_spin_orbit_eV": 0.0, "states_at_fermi_level_with_spin_orbit_per_eV_per_atom": 0.005, "dimensions_of_bonding": 3, "is_polar": false, "nearest_neighbours_Å": {"Cd–Sb": 2.9, "Ra–Sb": 3.58}, "neighbours": {"Ra": "6 Sb at 3.58 Å and 6 Cd at 4.15 Å", "Cd": "4 Sb (3 at 2.90 and 1 at 2.98 Å), 3 Cd at 3.51 Å and 3 Ra at 4.15 Å", "Sb": "4 Cd (3 at 2.90 and 1 at 2.98 Å) and 3 Ra at 3.58 Å"}, "lowest_mixture_of_other_formulas": [{"formula": "Ra2Cd2Sb3", "space_group": "C2/m", "share_of_atoms": 0.7, "formation_energy_eV_per_atom": -0.79, "structure_is_by_analogy": true}, {"formula": "CdSb", "space_group": "Pbca", "share_of_atoms": 0.2, "formation_energy_eV_per_atom": -0.082, "structure_is_from": "the Materials Project"}, {"formula": "Cd", "share_of_atoms": 0.1}], "energy_above_that_mixture_meV_per_atom": -58}, "structure": {"cell": {"a": 4.819, "c": 8.304}, "sites": [["Ra", "1a", 0, 0, 0], ["Cd", "2d", "1/3", "2/3", 0.3708], ["Sb", "2d", "1/3", "2/3", 0.7294]], "relaxed_in": "r²SCAN+rVV10", "before_relaxation": {"source": "a guess, made by putting other elements into another crystal's structure, with its cell estimated from like compounds, by learned potentials and a fit to DFT's volumes", "space_group": "P-3m1", "cell": {"a": 4.791, "c": 8.593}, "sites": [["Ra", "1a", 0, 0, 0], ["Cd", "2d", "1/3", "2/3", 0.3725], ["Sb", "2d", "1/3", "2/3", 0.7213]]}}, "notes_on_the_results": {"notes": ["The values with spin–orbit coupling rest on a further run, with no atom moved. All the others leave it out. The states at the Fermi level that it has with the coupling are averaged over about 0.1 eV, and the mesh of k-points doesn't resolve so few.", "With a gap as narrow as this crystal's, r²SCAN+rVV10 can put the wrong valley lowest, as it does in Ge.", "The crystal lies 9 meV per atom above another structure of this formula, one built by analogy with a form of BaZn₂Sb₂, in space group Pnma. That structure has a formation energy of −0.635 eV per atom and 32.4 Å³ per atom, and is listed with 20 atoms in its primitive cell. On its own mesh of k-points, that structure's gap is 0.5 eV in r²SCAN+rVV10 (a full calculation, which looks between those k-points, may find it up to 1 eV narrower, or closed).", "The relaxed crystal is itself among the listed phases, one built by analogy with a form of BaCd₂Sb₂.", "No moments survive from a start with parallel spins.", "The band gap is indirect, from Γ to a point near k = (0, 0, 0.17). At their nearest, the two edges' k-points lie 0.13 Å⁻¹ apart. The least direct gap lies at Γ. Here k is in the reciprocal axes of the conventional cell.", "With spin–orbit coupling any gap is at most 0.01 eV.", "In r²SCAN+rVV10, a gap as narrow as this crystal's is often half the real one, or less."]}, "run_times": {"relaxation_and_ground_state": ["The learned potential PET-MAD, first guess at the structure, which DFT may not use (5 atoms): 14 s on 4 vCPUs (AMD EPYC).", "r²SCAN+rVV10 single point, 5 runs (5 atoms): from 8 s (75 k-points, light settings) to 37 s (75 k-points, spin-polarised) on 4 vCPUs (Intel Xeon), summing to 1.7 min.", "r²SCAN+rVV10 relaxation (5 atoms, 144 k-points, 4 steps): 53 s on 4 vCPUs (Intel Xeon).", "r²SCAN+rVV10 single point with band energies, 3 runs (5 atoms, 196 k-points): from 29 s (bands at 17 k-points) to 40 s (bands at 125 k-points) on 4 vCPUs (Intel Xeon), summing to 1.7 min.", "r²SCAN+rVV10+SOC single point with band energies (5 atoms, 75 k-points, bands at 9 k-points): 76 s on 4 vCPUs (Intel Xeon).", "r²SCAN+rVV10+SOC single point with density of states (5 atoms, 144 k-points, 1,152-point k-mesh for the density of states): 36 s on 16 vCPUs (AMD EPYC).", "Together these used 33 vCPU-minutes."]}}